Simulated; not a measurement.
{"material": "amorphous SiO₂/largely crystalline HfO₂ with an oxide layer of 75% Lu and 25% Be", "family": "dipole layers between amorphous silica and largely crystalline hafnia", "design": {"dopant": "Lu", "codopant": "Be", "share": 25}, "added_cations_1e14_per_cm2": {"Be": 1.81, "Lu": 5.44}, "method": "Learned potentials made this structure. NEP89 quenched the two films, and PET-MAD relaxed them, and then, with every mass set to 25 u, melted the middle of the stack at 5000 K, held it at 3200 K for 4.5 ps, cooled it to 1400 K in 9 ps and then to 100 K, and relaxed it. r²SCAN at 500 eV (PAW, Γ point, dipole correction) then relaxed it for up to 12 steps, towards 0.12 eV/Å. Atoms tagged 0 stayed where the potentials put them, and those tagged 2 moved as one body. The undoped stacks' and crystalline oxides' values were calculated beforehand in the DFT code, with the same PAW files. A threshold shift is the vacuum step of a blank, which is the same stack with a layer of HfO₂, less this stack's.", "check_against_measurements": "This method missed its check: for six elements, differences between mean shifts were 0.32 V off, where 0.25 was allowed and predicting no change gives 0.44. That supports a large change's direction, and not its size. The other quantities are unchecked. No measured shift was compared for Be. No measured shift was compared for Lu.", "limits": "There is no silicon channel, gate metal or fixed charge, and the layer was put at the interface by hand. The potentials have no explicit long-range electrostatics. PET-MAD's energies favour large dipoles more than r²SCAN's do, so it probably exaggerates differences between layers. The slab's free faces can set its gap. The melt's height is fixed by an assumed volume for each oxide, which the added thickness mostly repeats.", "note": "This is one small glass. Its step scatters from glass to glass by 0.6 to 1.2 V, depending on the layer, so only the mean of many is a prediction. A state's shares are as the DFT code divides it among the atoms, and another division would give other shares.", "zero_of_the_shifts": "The blank only adds HfO₂ to HfO₂, which should shift nothing, yet its vacuum step lies 0.26 ± 0.05 V from that of the stack with no layer, for an unknown cause. So the zero of these shifts is unsure by about that much, and those from the blank were mostly more negative than the measured ones. This layer's mean shift is negative from the blank and positive from the stack with no layer, so the calculation doesn't show which way it moves a threshold.", "threshold_shift_of_all_cells_V": {"mean": -0.246, "standard_error": 0.077, "cells": 128, "mean_from_the_stack_with_no_layer": 0.019}, "r2SCAN": {"vacuum_step_hafnia_less_silica_eV": -1.873, "slab_gap_eV": 3.969, "highest_filled_state_shares": {"Si": 0.01, "O": 0.92, "Hf": 0.04, "Lu": 0.03, "Be": 0.0}, "lowest_empty_state_shares": {"Si": 0.0, "O": 0.4, "Hf": 0.6, "Lu": 0.0, "Be": 0.0}, "threshold_shift_V": 0.4, "largest_force_left_eV_per_angstrom": 0.818, "dopants": {"Be": {"effective_coordination_number": 2.74, "oxygen_bond_angstrom": 1.578, "share_of_its_oxygens_on_Si": 0.5, "share_of_its_oxygens_on_Hf": 0.17}, "Lu": {"effective_coordination_number": 5.0, "oxygen_bond_angstrom": 2.209, "share_of_its_oxygens_on_Si": 0.5, "share_of_its_oxygens_on_Hf": 0.5}}, "Si_O_Si_bridges": 42, "oxygens_on_one_Si": 12, "O_O_bonds": 0}, "structure_from_the_learned_potentials": {"cell_angstrom": [10.5, 10.5, 29.0], "elements": "Si Si O O O O O Si O O Si O O O Si O O O Si O O Si Si O O O O Si O O O O Si O Si O Si O Si O O O O O Si O Si Si Si O O Si Si O O O O O O Si O O O O O Si O Si Si O Si O O O O Hf O Hf Hf Hf O O O O O O Hf Hf Hf O O O Hf Hf Hf O O O O O Hf O O O O Hf Hf O O Hf O Hf O O O Hf Hf O O O Hf Hf O O Hf O Hf Hf O Hf O Hf O O O O O O O O O O O O O Lu O O Lu O Be O O O Lu O Be Lu Lu O O O Lu", "tags": "0001110101000000110010010001101100011110110111111000000001011011000101102221221221121121121221121121222211112222121212121211112221221111111122221111111111111111111", "positions_angstrom": [[7.484, 8.54, 6.346], [7.099, 0.85, 6.334], [1.597, 6.34, 6.003], [5.959, 0.65, 12.17], [5.105, 5.754, 12.048], [8.13, 9.535, 11.68], [4.735, 9.194, 9.012], [1.564, 7.855, 11.292], [6.748, 2.186, 5.468], [10.229, 0.461, 12.062], [2.865, 2.581, 6.471], [6.34, 3.605, 7.578], [8.898, 7.745, 6.392], [1.711, 3.65, 6.034], [1.023, 4.974, 6.645], [5.766, 0.5, 7.234], [4.92, 7.133, 13.947], [9.057, 2.21, 13.887], [5.43, 6.338, 6.109], [4.28, 2.982, 5.831], [5.53, 3.222, 11.904], [6.027, 9.98, 8.484], [9.657, 0.68, 8.164], [9.704, 2.875, 11.474], [5.428, 6.012, 7.724], [2.886, 7.628, 7.96], [1.308, 4.886, 8.247], [5.65, 5.653, 13.714], [9.979, 4.668, 9.833], [9.919, 5.189, 6.453], [6.653, 0.039, 9.84], [1.148, 4.482, 17.857], [6.574, 5.019, 8.361], [10.076, 2.051, 8.959], [5.82, 3.424, 6.038], [1.589, 2.993, 10.248], [6.566, 9.889, 11.353], [3.905, 1.632, 13.358], [1.146, 4.621, 16.144], [6.456, 7.503, 5.68], [3.892, 1.692, 10.595], [2.287, 5.791, 16.057], [7.07, 8.876, 7.894], [1.363, 6.418, 10.531], [5.229, 4.496, 10.965], [6.441, 4.853, 9.948], [10.197, 1.966, 12.718], [4.766, 1.756, 12.03], [9.623, 9.821, 11.082], [3.097, 2.569, 8.07], [2.08, 8.963, 5.874], [1.762, 10.338, 6.705], [2.645, 7.499, 6.356], [8.332, 1.097, 7.354], [2.472, 10.2, 8.148], [7.482, 9.965, 5.534], [10.321, 6.966, 8.404], [2.529, 8.755, 10.341], [4.007, 6.961, 5.666], [0.516, 5.802, 9.327], [2.33, 7.635, 12.682], [2.395, 1.121, 5.95], [9.565, 10.144, 9.455], [3.909, 4.226, 10.058], [0.201, 0.15, 7.034], [9.241, 6.435, 7.283], [7.943, 5.784, 7.974], [10.473, 3.13, 10.089], [3.154, 8.936, 8.882], [5.684, 8.581, 11.644], [3.1, 2.832, 9.701], [5.884, 4.93, 5.382], [5.543, 4.207, 21.602], [5.546, 7.707, 21.595], [8.071, 0.713, 21.796], [0.005, 7.706, 19.49], [8.068, 7.712, 21.793], [4.287, 0.707, 23.179], [5.423, 0.709, 19.546], [9.537, 4.209, 23.191], [2.817, 7.704, 21.786], [9.202, 7.586, 17.782], [3.896, 7.62, 17.846], [0.296, 0.72, 21.598], [5.008, 4.536, 14.666], [4.122, 5.971, 19.748], [4.288, 4.205, 23.185], [0.135, 0.731, 19.419], [2.584, 9.299, 17.989], [5.577, 2.459, 23.559], [1.363, 7.678, 17.998], [0.292, 4.207, 21.608], [9.537, 7.71, 23.18], [7.891, 5.916, 18.205], [10.436, 4.209, 19.546], [3.137, 2.453, 23.614], [9.41, 9.501, 19.49], [9.026, 4.16, 18.044], [0.328, 9.462, 23.542], [6.674, 2.48, 19.961], [1.705, 9.458, 22.075], [0.295, 7.706, 21.597], [2.821, 0.71, 21.789], [3.138, 9.455, 23.6], [0.548, 8.039, 15.001], [7.939, 2.455, 18.27], [5.179, 4.206, 19.526], [1.711, 3.11, 15.992], [8.387, 5.965, 23.613], [9.54, 0.711, 23.183], [5.548, 0.717, 21.6], [1.701, 2.457, 22.088], [1.429, 5.944, 19.941], [5.576, 9.458, 23.547], [3.827, 4.298, 17.832], [6.953, 5.96, 22.084], [2.601, 2.555, 17.929], [8.068, 4.21, 21.805], [1.654, 0.691, 17.992], [3.138, 5.96, 23.611], [5.285, 7.734, 19.439], [6.956, 9.462, 22.083], [9.407, 2.385, 19.769], [7.245, 5.497, 13.648], [7.917, 9.414, 18.084], [6.442, 4.122, 17.978], [4.286, 7.704, 23.174], [1.7, 5.954, 22.087], [8.39, 9.46, 23.611], [2.695, 6.031, 18.27], [0.327, 5.962, 23.559], [6.953, 2.461, 22.09], [4.172, 9.667, 19.226], [4.163, 2.305, 19.349], [6.651, 9.439, 19.959], [1.426, 9.439, 19.891], [6.609, 5.917, 19.901], [9.372, 5.991, 19.739], [6.694, 0.665, 18.003], [2.549, 9.334, 15.916], [8.389, 2.46, 23.618], [5.576, 5.958, 23.551], [0.329, 2.457, 23.562], [2.817, 4.206, 21.802], [9.277, 0.899, 17.714], [9.137, 7.455, 15.623], [7.527, 2.593, 16.133], [1.43, 2.57, 19.805], [5.332, 3.286, 16.25], [8.221, 9.371, 16.039], [5.018, 7.485, 12.379], [10.309, 5.034, 15.381], [0.48, 0.317, 15.187], [6.683, 7.746, 18.032], [8.98, 0.808, 15.528], [7.87, 5.824, 16.215], [1.02, 9.433, 15.387], [2.692, 7.458, 14.724], [8.406, 4.174, 14.836], [1.115, 2.386, 13.279], [3.865, 1.801, 16.571], [0.08, 8.53, 11.348], [2.313, 1.493, 14.684]]}, "structure_after_r2SCAN": {"cell_angstrom": [10.5, 10.5, 29.0], "elements": "Si Si O O O O O Si O O Si O O O Si O O O Si O O Si Si O O O O Si O O O O Si O Si O Si O Si O O O O O Si O Si Si Si O O Si Si O O O O O O Si O O O O O Si O Si Si O Si O O O O Hf O Hf Hf Hf O O O O O O Hf Hf Hf O O O Hf Hf Hf O O O O O Hf O O O O Hf Hf O O Hf O Hf O O O Hf Hf O O O Hf Hf O O Hf O Hf Hf O Hf O Hf O O O O O O O O O O O O O Lu O O Lu O Be O O O Lu O Be Lu Lu O O O Lu", "tags": "0001110101000000110010010001101100011110110111111000000001011011000101102221221221121121121221121121222211112222121212121211112221221111111122221111111111111111111", "positions_angstrom": [[7.484, 8.54, 6.346], [7.099, 0.85, 6.334], [1.597, 6.34, 6.003], [5.881, 0.594, 12.23], [4.983, 5.748, 11.954], [7.972, 9.33, 11.562], [4.735, 9.194, 9.012], [1.562, 7.876, 11.224], [6.748, 2.186, 5.468], [9.962, 0.419, 11.849], [2.865, 2.581, 6.471], [6.34, 3.605, 7.578], [8.898, 7.745, 6.392], [1.711, 3.65, 6.034], [1.023, 4.974, 6.645], [5.766, 0.5, 7.234], [4.653, 7.115, 13.898], [8.93, 2.118, 13.663], [5.43, 6.338, 6.109], [4.28, 2.982, 5.831], [5.658, 3.187, 11.788], [6.027, 9.98, 8.484], [9.657, 0.68, 8.164], [9.709, 2.936, 11.441], [5.428, 6.012, 7.724], [2.886, 7.628, 7.96], [1.308, 4.886, 8.247], [5.665, 5.866, 13.509], [9.978, 4.7, 9.826], [9.919, 5.189, 6.453], [6.567, 0.08, 9.866], [0.615, 4.253, 17.328], [6.574, 5.019, 8.361], [10.076, 2.051, 8.959], [5.82, 3.424, 6.038], [1.578, 3.022, 10.224], [6.401, 9.815, 11.334], [4.064, 1.893, 13.553], [0.744, 4.254, 15.635], [6.456, 7.503, 5.68], [3.808, 1.695, 10.714], [1.898, 5.424, 15.551], [7.07, 8.876, 7.894], [1.404, 6.426, 10.503], [5.225, 4.495, 10.918], [6.459, 4.866, 9.945], [10.114, 1.865, 12.574], [4.78, 1.804, 12.069], [9.471, 9.697, 10.965], [3.097, 2.569, 8.07], [2.08, 8.963, 5.874], [1.762, 10.338, 6.705], [2.645, 7.499, 6.356], [8.332, 1.097, 7.354], [2.472, 10.2, 8.148], [7.482, 9.965, 5.534], [10.321, 6.966, 8.404], [2.463, 8.842, 10.306], [4.007, 6.961, 5.666], [0.522, 5.811, 9.314], [2.574, 7.688, 12.505], [2.395, 1.121, 5.95], [9.472, 10.054, 9.359], [3.922, 4.183, 10.02], [0.201, 0.15, 7.034], [9.241, 6.435, 7.283], [7.943, 5.784, 7.974], [10.469, 3.158, 10.056], [3.154, 8.936, 8.882], [5.387, 8.613, 11.656], [3.084, 2.812, 9.702], [5.884, 4.93, 5.382], [5.019, 3.95, 21.067], [5.021, 7.451, 21.06], [7.546, 0.457, 21.261], [-0.49, 7.46, 18.959], [7.544, 7.455, 21.258], [3.762, 0.451, 22.644], [4.927, 0.463, 18.998], [9.012, 3.953, 22.656], [2.292, 7.448, 21.251], [8.7, 7.371, 17.321], [3.373, 7.372, 17.207], [-0.228, 0.464, 21.063], [5.459, 4.474, 14.339], [3.635, 5.77, 19.2], [3.764, 3.949, 22.65], [-0.409, 0.478, 18.9], [2.078, 9.092, 17.54], [5.052, 2.203, 23.024], [0.877, 7.448, 17.455], [-0.232, 3.951, 21.073], [9.012, 7.454, 22.645], [7.442, 5.698, 17.734], [9.927, 3.951, 19.019], [2.613, 2.197, 23.079], [8.902, 9.256, 19.002], [8.501, 3.896, 17.575], [-0.196, 9.206, 23.007], [6.183, 2.208, 19.428], [1.181, 9.202, 21.54], [-0.23, 7.45, 21.063], [2.296, 0.454, 21.254], [2.614, 9.199, 23.065], [0.204, 7.76, 14.477], [7.427, 2.202, 17.74], [4.703, 3.956, 18.969], [1.412, 2.766, 15.602], [7.863, 5.709, 23.078], [9.016, 0.455, 22.648], [5.023, 0.461, 21.065], [1.177, 2.201, 21.553], [0.93, 5.69, 19.413], [5.052, 9.202, 23.012], [3.282, 4.019, 17.42], [6.428, 5.703, 21.55], [2.171, 2.276, 17.572], [7.544, 3.954, 21.27], [1.121, 0.44, 17.504], [2.614, 5.704, 23.076], [4.778, 7.491, 18.88], [6.431, 9.206, 21.548], [8.895, 2.115, 19.248], [7.279, 6.06, 13.379], [7.442, 9.137, 17.552], [5.909, 3.765, 17.391], [3.761, 7.448, 22.64], [1.176, 5.698, 21.552], [7.865, 9.204, 23.076], [2.193, 5.767, 17.763], [-0.197, 5.706, 23.024], [6.428, 2.205, 21.555], [3.677, 9.382, 18.732], [3.655, 2.065, 19.02], [6.145, 9.186, 19.419], [0.925, 9.175, 19.371], [6.105, 5.638, 19.364], [8.889, 5.741, 19.249], [6.198, 0.396, 17.463], [2.128, 9.244, 15.442], [7.865, 2.204, 23.084], [5.052, 5.702, 23.016], [-0.196, 2.201, 23.027], [2.293, 3.95, 21.267], [8.776, 0.611, 17.2], [8.728, 7.152, 14.991], [7.074, 2.269, 15.571], [0.915, 2.321, 19.311], [4.954, 2.786, 15.514], [7.785, 9.063, 15.503], [4.41, 7.652, 12.361], [9.922, 4.625, 14.848], [0.059, 0.049, 14.736], [6.175, 7.483, 17.486], [8.538, 0.522, 15.048], [7.572, 5.554, 15.799], [0.594, 9.159, 14.869], [2.445, 7.263, 14.622], [7.91, 3.995, 14.36], [1.132, 1.995, 13.042], [3.506, 1.357, 16.359], [0.049, 8.493, 11.315], [2.112, 1.023, 14.53]]}, "run_times": ["melt and quench of 2 cells with the learned potential PET-MAD, 64 runs (163 atoms): 2,660 to 5,688 s each on 4 vCPUs (AMD EPYC, Intel Xeon).", "r²SCAN relaxation, 128 runs (163 atoms): 134 to 571 s each on 16 vCPUs (AMD EPYC, Intel Xeon).", "HSE06 single point, 4 runs (163 atoms): 427 to 854 s each on 16 vCPUs (AMD EPYC, Intel Xeon)."]}